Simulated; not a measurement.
{"formula": "Rh3Ga4", "space_group": "R-3m", "property": "plasma frequency and Fermi velocity", "method": {"name": "r²SCAN", "program": "The DFT code and BoltzTraP2 26.3.1", "known_error": "In our tests on 28 metals, its plasma frequencies missed the measured ones by 13% in the median and were mostly too high, most of all in the magnets Fe and FeSn, at 1.7 and 2.6 times the measured."}, "notes": ["BoltzTraP2 interpolated the bands from 213 irreducible k-points. The sums over the Fermi surface are at 300 K, without spin–orbit coupling. The plasma frequency is Drude's, unscreened. All electrons are taken to have one mean free path λ, which isn't calculated. Correlations that make electrons heavier are left out."], "structure": {"cell": {"a": 4.203, "c": 20.322}, "sites": [["Rh", "3a", 0, 0, 0], ["Rh", "6c", 0, 0, 0.253], ["Ga", "6c", 0, 0, 0.1298], ["Ga", "6c", 0, 0, 0.382]], "relaxed_in": "r²SCAN", "starting_structure": "a calculated one from the Alexandria database"}, "values": {"plasma_frequency_eV": 5.27, "rms_fermi_velocity_1e5_m_per_s": 5.9, "resistivity_times_mean_free_path_1e-16_ohm_m2": 11.3, "lowest_plasma_frequency_eV": 4.11, "highest_plasma_frequency_eV": 5.76, "resistivity_times_mean_free_path_along_best_axis_1e-16_ohm_m2": 9.06, "resistivity_times_mean_free_path_along_worst_axis_1e-16_ohm_m2": 21.9}, "ground_state": {"method": "r²SCAN", "program": "dft", "energy_above_hull_meV_per_atom": 33, "magnetic_order": "none"}, "notes_on_the_results": {"notes": ["The plasma frequency is 5.76 eV in the ab plane and 4.11 along c, with a root mean square of 5.27. On their own k-mesh, these sums have 0.45 states per eV and atom at the Fermi level.", "The resistivity times λ is 9.06 × 10⁻¹⁶ Ω m² in the ab plane and 21.9 along c, with a harmonic mean of 11.3."]}, "run_times": {"this_property": ["r²SCAN single point with band energies, 2 runs (7 atoms, 500 k-points): 14 s (bands at 98 k-points) and 15 s (bands at 213 k-points) on 4 vCPUs (AMD EPYC).", "r²SCAN single point with band energies (7 atoms, 500 k-points, bands at 320 k-points): 9 s on 16 vCPUs (AMD EPYC).", "BoltzTraP2, band interpolation and Boltzmann transport, 2 runs (7 atoms, 4 bands): 9 s (213 irreducible k-points) and 12 s (98 irreducible k-points) on 4 vCPUs (AMD EPYC).", "Together these used 5.7 vCPU-minutes."]}}